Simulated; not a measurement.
{"formula": "VO2", "space_group": "C2/m", "property": "band gap", "method": {"name": "HSE06, without phonons or spin–orbit coupling", "program": "dft", "known_error": "In our tests on seven magnetic oxides of Ti or V, HSE06's gap was 0.9 to 2.2 eV wider than the measured one."}, "notes": ["The least direct gap is taken within one spin.", "HSE06's band edges were sought on its k-mesh, at points where the ground state's bands lie at or near their edges, and where its own levels pointed to a narrower gap. So a place that symmetry doesn't fix is usually taken from those bands, and is only rough.", "HSE06 can hold up moments and open a false gap in a compound that is really a metal, as many with one d electron or a mixed valence are.", "Coordinates of k are in the reciprocal axes of the conventional cell.", "The remaining notes are on the crystal's structure and ground state.", "A real form can lie above another if it is made at high pressure or temperature. DFT can also misrank two forms, as r²SCAN puts rutile above anatase, and hcp Co above bcc.", "r²SCAN+U can choose the wrong magnetic order, or give one to a crystal that really has none.", "A U can give moments to a compound with one d electron that really has none, as it does the metal SrVO₃, and VO₂, whose ions really pair."], "caution": "The crystal's structure or ground state is in some doubt; see the notes after the results.", "structure": {"cell": {"a": 12.033, "b": 3.653, "c": 6.479, "beta": 106.49}, "sites": [["V", "4i", 0.1015, 0, 0.1849], ["V", "4i", 0.1923, 0, 0.767], ["O", "4i", 0.0607, 0, 0.8727], ["O", "4i", 0.1335, 0, 0.5068], ["O", "4i", 0.2695, 0, 0.1585], ["O", "4i", 0.3621, 0, 0.7889]], "relaxed_in": "r²SCAN+U (U = 1 eV on V)", "starting_structure": "a measured one from the Crystallography Open Database"}, "values": {"band_gap_eV": 0.72, "gap_type": "indirect", "valence_top_at": "near k = (0.05, 0.48, −0.45)", "conduction_bottom_at": "near k = (0, 0, 0.5)", "least_direct_gap_eV": 1.31, "least_direct_gap_at": "near k = (0, 0, 0.5)", "sizes_of_the_largest_moments_within_atomic_spheres_μB": {"V": 0.86}}, "measured": ["Measured: band gap 0.6 eV (give or take 0.1, in a phase that strain holds, at an unstated temperature, by infrared spectroscopy and ellipsometry, on a twinned crystal)."], "ground_state": {"method": "r²SCAN+U", "program": "dft", "energy_above_hull_meV_per_atom": 8, "band_gap_eV": 0.0, "magnetic_order": "ferromagnetic"}, "notes_on_the_results": {"notes": ["Both edges belong to the majority spin.", "The structure was relaxed as a metal's, since r²SCAN+U leaves it no gap.", "The remaining notes are on the crystal's structure and ground state.", "The crystal lies 8 meV per atom above another structure of this formula, one from our own calculations in space group P2_1/c.", "The crystal comes out as a metal with its U, which suits insulators: a U favours moments, and an order of charges or orbitals that would open a gap can be missed."]}, "run_times": {"this_property": ["HSE06 single point with band energies, 4 runs (12 atoms, 135 k-points, spin-polarised): from 4.5 min (bands at 5 k-points) to 6.5 min (bands at 11 k-points) on 16 vCPUs, summing to 21 min.", "PBEsol+U single point, 2 runs (12 atoms, 30 k-points, spin-polarised): 9 to 21 s each on 4 vCPUs (Intel Xeon).", "PBEsol+U search for the lowest filling of the orbitals (12 atoms, 30 k-points, spin-polarised, light settings): 74 s on 4 vCPUs (Intel Xeon).", "Together these used 5.7 vCPU-hours."]}}